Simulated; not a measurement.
{"series": "Core levels after adsorption of compounds of Ru on bare RuAl(110)", "what_changes": "the ligands", "about": "These values are gathered from the members' own records, and the series may have further members that aren't given here. A pair of members is compared in the methods that have both. The methods disagree on it if two put it in opposite orders, each by more than any stated margin, and it's otherwise too close to tell if one is within that margin. Signs are counted likewise. A percentage is null where the mean size is within the margin. Agreement between methods doesn't show that they're right.", "quantities": [{"quantity": "Ru 3d5/2 binding energy from the Fermi level, in eV", "methods_and_checks": ["Plane-wave PAW DFT in VASP 6.6.1, as the difference of total energies with and without a core hole, corrected on a surface for the hole's periodic images. Each functional takes the same structure, which r²SCAN+rVV10 in our DFT code relaxed, mostly from a learned potential's proposal. Each element's binding energies are tied to one measured line, so the functionals' agreement on their size shows little, and it's their changes between members that test them. The runs have a frozen core, and on our test molecules r²SCAN's 2p shifts of Al, Si, P and S were on average 6 to 7% larger than all-electron PySCF's, by up to 0.6 eV, and some metals' were off by as large a share or more. A small shift whose initial- and final-state parts nearly cancel can be off by a larger one. A member with unlike atoms of an element gives the sort that its note names. Unless the quantity names an element, that atom can be of another element from one member to the next, as the one that binds comes first. Outside metals each face has its own zero, its vacuum level, so a change of binding energy between faces includes that of their potentials, and spectra wouldn't show it as it stands. Members can differ in their site and coverage, and their own records have the known errors."], "members": [{"member": "RuO4", "note": "3d5/2 of Ru in RuO4, bonded to 4 O, and to 2 Al and 2 Ru of the surface; its own record has a doubt; its sort is unchecked against measurements", "r²SCAN": 279.58, "RPBE": 279.56, "PBEsol": 279.55}, {"member": "RuCp2", "note": "3d5/2 of Ru in RuCp2, bonded to 6 C, and to 2 Ru and 2 Al of the surface; its own record has a doubt; its sort is unchecked against measurements", "r²SCAN": 279.7, "RPBE": 279.66, "PBEsol": 279.64}, {"member": "Ru(chd)(CO)3", "note": "3d5/2 of Ru in Ru(chd)(CO)3, bonded to 7 C, and to 2 Al of the surface; its sort is unchecked against measurements", "r²SCAN": 280.28, "RPBE": 280.28, "PBEsol": 280.22}, {"member": "Ru(dmbd)(CO)3", "note": "3d5/2 of Ru in Ru(dmbd)(CO)3, bonded to 7 C, and to 2 Al of the surface; its sort is unchecked against measurements", "r²SCAN": 280.27, "RPBE": 280.27, "PBEsol": 280.21}, {"member": "Ru(C6H6)(chd)", "note": "3d5/2 of Ru in Ru(C6H6)(chd), bonded to 4 C, and to 2 Ru and 2 Al of the surface; its own record has a doubt; its sort is unchecked against measurements", "r²SCAN": 279.45, "RPBE": 279.45, "PBEsol": 279.43}, {"member": "Ru(EtCp)2", "note": "3d5/2 of Ru in Ru(EtCp)2, bonded to 7 C, and to 2 Al and 2 Ru of the surface; its own record has a doubt; its sort is unchecked against measurements", "r²SCAN": 279.68, "RPBE": 279.67, "PBEsol": 279.64}, {"member": "Ru(EtCp)(dmpd)", "note": "3d5/2 of Ru in Ru(EtCp)(dmpd), bonded to 7 C, and to 2 Al and Ru of the surface; its own record has a doubt; its sort is unchecked against measurements", "r²SCAN": 279.86, "RPBE": 279.84, "PBEsol": 279.81}], "agreement": {"margin": 0.1, "all methods": {"on_each_member's_sign": {"agree": 7, "disagree": 0}, "on_each_pair's_order": {"agree": 17, "disagree": 0, "too_close_to_tell": 4}}, "RPBE against r²SCAN": {"on_each_member's_sign": {"agree": 7, "disagree": 0}, "on_each_pair's_order": {"agree": 17, "disagree": 0, "too_close_to_tell": 4}, "mean_difference": -0.0129, "mean_absolute_difference_as_percent_of_the_mean_size": 0.0, "mean_absolute_difference_in_changes_between_members_as_percent_of_their_mean_size": 4.4}, "PBEsol against r²SCAN": {"on_each_member's_sign": {"agree": 7, "disagree": 0}, "on_each_pair's_order": {"agree": 17, "disagree": 0, "too_close_to_tell": 4}, "mean_difference": -0.0457, "mean_absolute_difference_as_percent_of_the_mean_size": 0.0, "mean_absolute_difference_in_changes_between_members_as_percent_of_their_mean_size": 4.9}}}, {"quantity": "shift of the named atom's line from the free molecule's, in eV", "methods_and_checks": ["Plane-wave PAW DFT in VASP 6.6.1, as the difference of total energies with and without a core hole, corrected on a surface for the hole's periodic images. Each functional takes the same structure, which r²SCAN+rVV10 in our DFT code relaxed, mostly from a learned potential's proposal. Each element's binding energies are tied to one measured line, so the functionals' agreement on their size shows little, and it's their changes between members that test them. The runs have a frozen core, and on our test molecules r²SCAN's 2p shifts of Al, Si, P and S were on average 6 to 7% larger than all-electron PySCF's, by up to 0.6 eV, and some metals' were off by as large a share or more. A small shift whose initial- and final-state parts nearly cancel can be off by a larger one. A member with unlike atoms of an element gives the sort that its note names. Unless the quantity names an element, that atom can be of another element from one member to the next, as the one that binds comes first. Outside metals each face has its own zero, its vacuum level, so a change of binding energy between faces includes that of their potentials, and spectra wouldn't show it as it stands. Members can differ in their site and coverage, and their own records have the known errors."], "members": [{"member": "RuO4", "note": "3d5/2 of Ru in RuO4, bonded to 4 O, and to 2 Al and 2 Ru of the surface; counted from free RuO4's Ru bonded to 4 O; its own record has a doubt; its sort is unchecked against measurements", "r²SCAN": -11.32, "RPBE": -10.74, "PBEsol": -10.5}, {"member": "RuCp2", "note": "3d5/2 of Ru in RuCp2, bonded to 6 C, and to 2 Ru and 2 Al of the surface; counted from free RuCp2's Ru bonded to 10 C; its own record has a doubt; its sort is unchecked against measurements", "r²SCAN": -1.32, "RPBE": -1.41, "PBEsol": -1.27}, {"member": "Ru(chd)(CO)3", "note": "3d5/2 of Ru in Ru(chd)(CO)3, bonded to 7 C, and to 2 Al of the surface; counted from free Ru(chd)(CO)3's Ru bonded to 7 C; its sort is unchecked against measurements", "r²SCAN": -2.39, "RPBE": -2.36, "PBEsol": -2.21}, {"member": "Ru(dmbd)(CO)3", "note": "3d5/2 of Ru in Ru(dmbd)(CO)3, bonded to 7 C, and to 2 Al of the surface; counted from free Ru(dmbd)(CO)3's Ru bonded to 7 C; its sort is unchecked against measurements", "r²SCAN": -2.39, "RPBE": -2.36, "PBEsol": -2.22}, {"member": "Ru(C6H6)(chd)", "note": "3d5/2 of Ru in Ru(C6H6)(chd), bonded to 4 C, and to 2 Ru and 2 Al of the surface; counted from free Ru(C6H6)(chd)'s Ru bonded to 10 C; its own record has a doubt; its sort is unchecked against measurements", "r²SCAN": -1.15, "RPBE": -1.26, "PBEsol": -1.11}, {"member": "Ru(EtCp)2", "note": "3d5/2 of Ru in Ru(EtCp)2, bonded to 7 C, and to 2 Al and 2 Ru of the surface; counted from free Ru(EtCp)2's Ru bonded to 10 C; its own record has a doubt; its sort is unchecked against measurements", "r²SCAN": -1.06, "RPBE": -1.12, "PBEsol": -0.99}, {"member": "Ru(EtCp)(dmpd)", "note": "3d5/2 of Ru in Ru(EtCp)(dmpd), bonded to 7 C, and to 2 Al and Ru of the surface; counted from free Ru(EtCp)(dmpd)'s Ru bonded to 10 C; its own record has a doubt; its sort is unchecked against measurements", "r²SCAN": -1.01, "RPBE": -1.08, "PBEsol": -0.92}], "agreement": {"margin": 0.1, "all methods": {"on_each_member's_sign": {"agree": 7, "disagree": 0}, "on_each_pair's_order": {"agree": 18, "disagree": 0, "too_close_to_tell": 3}}, "RPBE against r²SCAN": {"on_each_member's_sign": {"agree": 7, "disagree": 0}, "on_each_pair's_order": {"agree": 18, "disagree": 0, "too_close_to_tell": 3}, "mean_difference": 0.0443, "mean_absolute_difference_as_percent_of_the_mean_size": 4.7, "mean_absolute_difference_in_changes_between_members_as_percent_of_their_mean_size": 6.9}, "PBEsol against r²SCAN": {"on_each_member's_sign": {"agree": 7, "disagree": 0}, "on_each_pair's_order": {"agree": 18, "disagree": 0, "too_close_to_tell": 3}, "mean_difference": 0.203, "mean_absolute_difference_as_percent_of_the_mean_size": 6.9, "mean_absolute_difference_in_changes_between_members_as_percent_of_their_mean_size": 7.8}}}, {"quantity": "O 1s binding energy from the Fermi level, in eV", "methods_and_checks": ["Plane-wave PAW DFT in VASP 6.6.1, as the difference of total energies with and without a core hole, corrected on a surface for the hole's periodic images. Each functional takes the same structure, which r²SCAN+rVV10 in our DFT code relaxed, mostly from a learned potential's proposal. Each element's binding energies are tied to one measured line, so the functionals' agreement on their size shows little, and it's their changes between members that test them. The runs have a frozen core, and on our test molecules r²SCAN's 2p shifts of Al, Si, P and S were on average 6 to 7% larger than all-electron PySCF's, by up to 0.6 eV, and some metals' were off by as large a share or more. A small shift whose initial- and final-state parts nearly cancel can be off by a larger one. A member with unlike atoms of an element gives the sort that its note names. Unless the quantity names an element, that atom can be of another element from one member to the next, as the one that binds comes first. Outside metals each face has its own zero, its vacuum level, so a change of binding energy between faces includes that of their potentials, and spectra wouldn't show it as it stands. Members can differ in their site and coverage, and their own records have the known errors."], "members": [{"member": "RuO4", "note": "1s of O in RuO4, bonded to Ru, and to Al and 2 Ru of the surface; its own record has a doubt; its sort is unchecked against measurements", "r²SCAN": 530.11, "RPBE": 530.22, "PBEsol": 530.46}, {"member": "Ru(chd)(CO)3", "note": "1s of O in Ru(chd)(CO)3, bonded to C, and to Ru of the surface; its sort is unchecked against measurements", "r²SCAN": 530.91, "RPBE": 530.94, "PBEsol": 531.1}, {"member": "Ru(dmbd)(CO)3", "note": "1s of O in Ru(dmbd)(CO)3, bonded to C, and to Ru of the surface; its sort is unchecked against measurements", "r²SCAN": 530.92, "RPBE": 530.94, "PBEsol": 531.11}], "agreement": {"margin": 0.1, "all methods": {"on_each_member's_sign": {"agree": 3, "disagree": 0}, "on_each_pair's_order": {"agree": 2, "disagree": 0, "too_close_to_tell": 1}}, "RPBE against r²SCAN": {"on_each_member's_sign": {"agree": 3, "disagree": 0}, "on_each_pair's_order": {"agree": 2, "disagree": 0, "too_close_to_tell": 1}, "mean_difference": 0.0533, "mean_absolute_difference_as_percent_of_the_mean_size": 0.0, "mean_absolute_difference_in_changes_between_members_as_percent_of_their_mean_size": 11.1}, "PBEsol against r²SCAN": {"on_each_member's_sign": {"agree": 3, "disagree": 0}, "on_each_pair's_order": {"agree": 2, "disagree": 0, "too_close_to_tell": 1}, "mean_difference": 0.243, "mean_absolute_difference_as_percent_of_the_mean_size": 0.0, "mean_absolute_difference_in_changes_between_members_as_percent_of_their_mean_size": 19.8}}}, {"quantity": "shift from the substrate's own line, of a surface atom that the species has changed, in eV", "methods_and_checks": ["Plane-wave PAW DFT in VASP 6.6.1, as the difference of total energies with and without a core hole, corrected on a surface for the hole's periodic images. Each functional takes the same structure, which r²SCAN+rVV10 in our DFT code relaxed, mostly from a learned potential's proposal. Each element's binding energies are tied to one measured line, so the functionals' agreement on their size shows little, and it's their changes between members that test them. The runs have a frozen core, and on our test molecules r²SCAN's 2p shifts of Al, Si, P and S were on average 6 to 7% larger than all-electron PySCF's, by up to 0.6 eV, and some metals' were off by as large a share or more. A small shift whose initial- and final-state parts nearly cancel can be off by a larger one. A member with unlike atoms of an element gives the sort that its note names. Unless the quantity names an element, that atom can be of another element from one member to the next, as the one that binds comes first. Outside metals each face has its own zero, its vacuum level, so a change of binding energy between faces includes that of their potentials, and spectra wouldn't show it as it stands. Members can differ in their site and coverage, and their own records have the known errors."], "members": [{"member": "RuO4", "note": "3d5/2 of surface Ru bonded to 6 Al and 4 Ru, and to O of the species; its own record has a doubt; its sort is unchecked against measurements", "r²SCAN": 0.28, "RPBE": 0.25, "PBEsol": 0.26}, {"member": "RuCp2", "note": "3d5/2 of surface Ru bonded to 6 Al and 4 Ru, and to 2 C of the species; its own record has a doubt; its sort is unchecked against measurements", "r²SCAN": 0.3, "RPBE": 0.28, "PBEsol": 0.27}, {"member": "Ru(chd)(CO)3", "note": "2p3/2 of surface Al bonded to 6 Ru and 3 Al, and to 2 C and Ru of the species; its sort is unchecked against measurements", "r²SCAN": 0.78, "RPBE": 0.74, "PBEsol": 0.74}, {"member": "Ru(dmbd)(CO)3", "note": "2p3/2 of surface Al bonded to 6 Ru and 3 Al, and to 2 C and Ru of the species; its sort is unchecked against measurements", "r²SCAN": 0.76, "RPBE": 0.73, "PBEsol": 0.72}, {"member": "Ru(C6H6)(chd)", "note": "3d5/2 of surface Ru bonded to 6 Al and 4 Ru, and to 2 C of the species; its own record has a doubt; its sort is unchecked against measurements", "r²SCAN": 0.33, "RPBE": 0.31, "PBEsol": 0.31}, {"member": "Ru(EtCp)2", "note": "3d5/2 of surface Ru bonded to 6 Al and 4 Ru, and to 3 C and Ru of the species; its own record has a doubt; its sort is unchecked against measurements", "r²SCAN": 0.79, "RPBE": 0.75, "PBEsol": 0.76}, {"member": "Ru(EtCp)(dmpd)", "note": "3d5/2 of surface Ru bonded to 6 Al and 4 Ru, and to 3 C of the species; its own record has a doubt; its sort is unchecked against measurements", "r²SCAN": 0.77, "RPBE": 0.72, "PBEsol": 0.71}], "agreement": {"margin": 0.1, "all methods": {"on_each_member's_sign": {"agree": 7, "disagree": 0}, "on_each_pair's_order": {"agree": 12, "disagree": 0, "too_close_to_tell": 9}}, "RPBE against r²SCAN": {"on_each_member's_sign": {"agree": 7, "disagree": 0}, "on_each_pair's_order": {"agree": 12, "disagree": 0, "too_close_to_tell": 9}, "mean_difference": -0.0329, "mean_absolute_difference_as_percent_of_the_mean_size": 5.7, "mean_absolute_difference_in_changes_between_members_as_percent_of_their_mean_size": 4.8}, "PBEsol against r²SCAN": {"on_each_member's_sign": {"agree": 7, "disagree": 0}, "on_each_pair's_order": {"agree": 12, "disagree": 0, "too_close_to_tell": 9}, "mean_difference": -0.0343, "mean_absolute_difference_as_percent_of_the_mean_size": 6.0, "mean_absolute_difference_in_changes_between_members_as_percent_of_their_mean_size": 5.8}}}, {"quantity": "C 1s binding energy from the Fermi level, in eV", "methods_and_checks": ["Plane-wave PAW DFT in VASP 6.6.1, as the difference of total energies with and without a core hole, corrected on a surface for the hole's periodic images. Each functional takes the same structure, which r²SCAN+rVV10 in our DFT code relaxed, mostly from a learned potential's proposal. Each element's binding energies are tied to one measured line, so the functionals' agreement on their size shows little, and it's their changes between members that test them. The runs have a frozen core, and on our test molecules r²SCAN's 2p shifts of Al, Si, P and S were on average 6 to 7% larger than all-electron PySCF's, by up to 0.6 eV, and some metals' were off by as large a share or more. A small shift whose initial- and final-state parts nearly cancel can be off by a larger one. A member with unlike atoms of an element gives the sort that its note names. Unless the quantity names an element, that atom can be of another element from one member to the next, as the one that binds comes first. Outside metals each face has its own zero, its vacuum level, so a change of binding energy between faces includes that of their potentials, and spectra wouldn't show it as it stands. Members can differ in their site and coverage, and their own records have the known errors."], "members": [{"member": "RuCp2", "note": "1s of C in RuCp2, bonded to H and 2 C, and to Al and Ru of the surface; its own record has a doubt; its sort is unchecked against measurements", "r²SCAN": 284.4, "RPBE": 284.43, "PBEsol": 284.55}, {"member": "Ru(chd)(CO)3", "note": "1s of C in Ru(chd)(CO)3, bonded to O and Ru, and to 2 Ru and Al of the surface; its sort is unchecked against measurements", "r²SCAN": 285.42, "RPBE": 285.42, "PBEsol": 285.63}, {"member": "Ru(dmbd)(CO)3", "note": "1s of C in Ru(dmbd)(CO)3, bonded to O and Ru, and to 2 Ru and Al of the surface; its sort is unchecked against measurements", "r²SCAN": 285.37, "RPBE": 285.37, "PBEsol": 285.58}, {"member": "Ru(C6H6)(chd)", "note": "1s of C in Ru(C6H6)(chd), bonded to H and 2 C, and to Al and Ru of the surface; its own record has a doubt; its sort is unchecked against measurements", "r²SCAN": 284.52, "RPBE": 284.54, "PBEsol": 284.66}, {"member": "Ru(EtCp)2", "note": "1s of C in Ru(EtCp)2, bonded to H and 2 C, and to 2 Ru of the surface; its own record has a doubt; its sort is unchecked against measurements", "r²SCAN": 284.58, "RPBE": 284.62, "PBEsol": 284.75}, {"member": "Ru(EtCp)(dmpd)", "note": "1s of C in Ru(EtCp)(dmpd), bonded to 2 H and C, and to Ru of the surface; its own record has a doubt; its sort is unchecked against measurements", "r²SCAN": 283.88, "RPBE": 283.9, "PBEsol": 283.98}], "agreement": {"margin": 0.1, "all methods": {"on_each_member's_sign": {"agree": 6, "disagree": 0}, "on_each_pair's_order": {"agree": 13, "disagree": 0, "too_close_to_tell": 2}}, "RPBE against r²SCAN": {"on_each_member's_sign": {"agree": 6, "disagree": 0}, "on_each_pair's_order": {"agree": 13, "disagree": 0, "too_close_to_tell": 2}, "mean_difference": 0.0183, "mean_absolute_difference_as_percent_of_the_mean_size": 0.0, "mean_absolute_difference_in_changes_between_members_as_percent_of_their_mean_size": 2.7}, "PBEsol against r²SCAN": {"on_each_member's_sign": {"agree": 6, "disagree": 0}, "on_each_pair's_order": {"agree": 13, "disagree": 0, "too_close_to_tell": 2}, "mean_difference": 0.163, "mean_absolute_difference_as_percent_of_the_mean_size": 0.1, "mean_absolute_difference_in_changes_between_members_as_percent_of_their_mean_size": 7.3}}}]}